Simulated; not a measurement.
{"formula": "Pt5Cu4Zn", "space_group": "P4/mmm", "property": "plasma frequency and Fermi velocity", "method": {"name": "r²SCAN", "program": "The DFT code and BoltzTraP2 26.3.1", "known_error": "In our tests on 28 metals, its plasma frequencies missed the measured ones by 13% in the median and were mostly too high, most of all in the magnets Fe and FeSn, at 1.7 and 2.6 times the measured."}, "notes": ["BoltzTraP2 interpolated the bands from 972 irreducible k-points. The sums over the Fermi surface are at 300 K, without spin–orbit coupling. The plasma frequency is Drude's, unscreened. All electrons are taken to have one mean free path λ, which isn't calculated. Correlations that make electrons heavier are left out."], "values": {"plasma_frequency_eV": 6.63, "rms_fermi_velocity_1e5_m_per_s": 6.6, "resistivity_times_mean_free_path_1e-16_ohm_m2": 8.33, "lowest_plasma_frequency_eV": 5.77, "highest_plasma_frequency_eV": 7.02, "resistivity_times_mean_free_path_along_best_axis_1e-16_ohm_m2": 7.07, "resistivity_times_mean_free_path_along_worst_axis_1e-16_ohm_m2": 12.9}, "structure": {"cell": {"a": 2.779, "c": 17.612}, "sites": [["Pt", "1a", 0, 0, 0], ["Pt", "2g", 0, 0, 0.1989], ["Pt", "2g", 0, 0, 0.3988], ["Cu", "2h", 0.5, 0.5, 0.0994], ["Cu", "2h", 0.5, 0.5, 0.2981], ["Zn", "1d", 0.5, 0.5, 0.5]], "relaxed_in": "r²SCAN", "starting_structure": "a calculated one from the Alexandria database"}, "ground_state": {"method": "r²SCAN", "program": "dft", "energy_above_hull_meV_per_atom": 22, "magnetic_order": "none"}, "notes_on_the_results": {"notes": ["The plasma frequency is 7.02 eV in the ab plane and 5.77 along c, with a root mean square of 6.63. On their own k-mesh, these sums have 0.52 states per eV and atom at the Fermi level.", "The resistivity times λ is 7.07 × 10⁻¹⁶ Ω m² in the ab plane and 12.9 along c, with a harmonic mean of 8.33."]}, "run_times": {"this_property": ["r²SCAN single point with band energies (10 atoms, 392 k-points, bands at 77 k-points): 22 s on 4 vCPUs (AMD EPYC).", "r²SCAN single point with band energies, 7 runs (10 atoms, 392 k-points): from 12 s (bands at 180 k-points) to 20 s (bands at 320 k-points) on 16 vCPUs (AMD EPYC), summing to 2.1 min.", "BoltzTraP2, band interpolation and Boltzmann transport, 4 runs (10 atoms): from 17 s (17 bands, 390 irreducible k-points) to 32 s (17 bands, 77 irreducible k-points) on 4 vCPUs (AMD EPYC), summing to 99 s.", "Together these used 42 vCPU-minutes."]}}